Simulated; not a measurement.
{"material": "amorphous Hf₀.₆Si₀.₄O₁.₄₅N₀.₃₆ on GaN", "family": "amorphous insulators on GaN and silicon carbide", "design": {"channel": "GaN", "host": "Hf", "guest": "Si", "share": 0.4, "nitrogen": 0.2}, "what": "one periodic stack of amorphous Hf₀.₆Si₀.₄O₁.₄₅N₀.₃₆ and GaN(0001), with two interfaces", "formula": "Ga120Hf24H18N136O65Si16", "method": "Quenched from the melt with the learned potential PET-MAD, and partly relaxed in r²SCAN with the channel's inner planes held. The barriers use this stack's line-up, HSE06 edges for the channel, and dielectric-dependent PBE0 edges for the vibrating glass. The channel is two mirrored halves, whose backs are capped with hydrogen and face each other across a gap.", "check_against_measurements": {"summary": "Barriers for holes were compared with 18 photoemission values from three groups, mostly of simple oxides on GaN. A change of insulator within one group's values was 0.63 eV off, against 1.03 eV for predicting no change, but among the metal oxides alone it was hardly better than predicting no change. Barriers for electrons failed the same check (1.6 eV off, no better than no change), and oxynitrides, the interface's own dipole and the other properties are unchecked.", "properties": {"barrier for holes": {"bar": "missed, with an error in a change of 0.63 eV, where 0.5 was allowed and predicting no change gives 1.03", "least_change_taken_as_resolved": "0.65 eV"}}, "failed": {"barrier for electrons": "an error in a change of 1.63 eV, against a bar of 0.50 and 1.60 for predicting no change"}}, "known_limit": "Against 12 measured cases on GaN and SiC, ten of this method's conduction edges were within about 0.8 eV, as often high as low. MgO's was about 3 eV too low, and that of an oxide of Al and Ti 1.5 eV too high. So a change in the barrier for electrons between insulators was no better than predicting none.", "caveats": ["By our own rule, a cell is partly crystallised if its cations' strongest Bragg peak is over half a perfect crystal's. Glassy ones have 0.15 to 0.4 of it, and some lie between.", "The hybrid's gaps of these glasses can miss those of real films by about 2 eV either way. Silica's is 9.9 eV against a measured 8.9 (Afanas'ev and Stesmans, 2000), and MgO's barriers on GaN are 2.3 eV for holes and 0.1 for electrons, against a measured 1.2 and 2.8 (Supardan and colleagues, 2019)."], "against_photoemission": "This very pair wasn't compared. In the check's HfO₂ on GaN, the barrier for holes is 0.31 eV above the median of 2 series of measurements (whose values span 1.3 eV). Nitrogen moves the valence edge, and this design may miss by another amount.", "quench_ps": 13.8, "partly_crystallised": false, "strongest_bragg_peak_of_the_cations": 0.235, "barriers_ev": {"electrons": 1.641, "holes": 0.942}, "r2scan_gap_at_one_k_point_ev": 2.008, "largest_force_left_ev_angstrom": 0.043, "structure_from_learned_potential": {"lattice_angstrom": [[9.567, 5.524, 0.0], [-9.567, 5.524, 0.0], [0.0, 0.0, 46.338]], "sites_fractional": [["Ga", 0.9949, 0.4976, 0.6074], ["Ga", 0.1646, 0.8338, 0.6039], ["Ga", 0.9917, 0.9993, 0.6035], ["Ga", 0.1608, 0.3282, 0.6055], ["Ga", 0.3292, 0.66, 0.6086], ["Ga", 0.3319, 0.1636, 0.6025], ["Ga", 0.497, 0.4969, 0.6024], ["Ga", 0.6616, 0.8338, 0.6072], ["Ga", 0.4965, 0.9943, 0.6061], ["Ga", 0.6608, 0.3297, 0.6073], ["Ga", 0.8348, 0.668, 0.6031], ["Ga", 0.8295, 0.1672, 0.6084], ["N", 0.1643, 0.6628, 0.5936], ["N", 0.3328, 0.9968, 0.5895], ["N", 0.1629, 0.1644, 0.5914], ["N", 0.3278, 0.4958, 0.5922], ["N", 0.4927, 0.8254, 0.592], ["N", 0.4998, 0.3325, 0.5909], ["N", 0.665, 0.6666, 0.5917], ["N", 0.8248, 0.0002, 0.5917], ["N", 0.6627, 0.164, 0.5926], ["N", 0.8289, 0.4979, 0.592], ["N", 0.9974, 0.8349, 0.5902], ["N", 0.9979, 0.3325, 0.5922], ["Ga", 0.1666, 0.6655, 0.5505], ["Ga", 0.3339, 0.9992, 0.5487], ["Ga", 0.1662, 0.1667, 0.5491], ["Ga", 0.3319, 0.5, 0.5496], ["Ga", 0.4988, 0.8322, 0.5501], ["Ga", 0.5012, 0.3331, 0.5489], ["Ga", 0.6669, 0.6678, 0.5494], ["Ga", 0.8311, 0.0004, 0.5498], ["Ga", 0.6663, 0.1661, 0.5504], ["Ga", 0.8328, 0.499, 0.5498], ["Ga", 0.0001, 0.8338, 0.5487], ["Ga", 0.9991, 0.333, 0.5501], ["N", 0.0, 0.5, 0.5356], ["N", 0.1667, 0.8333, 0.5356], ["N", 0.0, 0.0, 0.5356], ["N", 0.1667, 0.3333, 0.5356], ["N", 0.3333, 0.6667, 0.5356], ["N", 0.3333, 0.1667, 0.5356], ["N", 0.5, 0.5, 0.5356], ["N", 0.6667, 0.8333, 0.5356], ["N", 0.5, 0.0, 0.5356], ["N", 0.6667, 0.3333, 0.5356], ["N", 0.8333, 0.6667, 0.5356], ["N", 0.8333, 0.1667, 0.5356], ["Ga", 0.0, 0.5, 0.4934], ["Ga", 0.1667, 0.8333, 0.4934], ["Ga", 0.0, 0.0, 0.4934], ["Ga", 0.1667, 0.3333, 0.4934], ["Ga", 0.3333, 0.6667, 0.4934], ["Ga", 0.3333, 0.1667, 0.4934], ["Ga", 0.5, 0.5, 0.4934], ["Ga", 0.6667, 0.8333, 0.4934], ["Ga", 0.5, 0.0, 0.4934], ["Ga", 0.6667, 0.3333, 0.4934], ["Ga", 0.8333, 0.6667, 0.4934], ["Ga", 0.8333, 0.1667, 0.4934], ["N", 0.1667, 0.6667, 0.4796], ["N", 0.3333, 1.0, 0.4796], ["N", 0.1667, 0.1667, 0.4796], ["N", 0.3333, 0.5, 0.4796], ["N", 0.5, 0.8333, 0.4796], ["N", 0.5, 0.3333, 0.4796], ["N", 0.6667, 0.6667, 0.4796], ["N", 0.8333, 1.0, 0.4796], ["N", 0.6667, 0.1667, 0.4796], ["N", 0.8333, 0.5, 0.4796], ["N", 0.0, 0.8333, 0.4796], ["N", 1.0, 0.3333, 0.4796], ["Ga", 0.1667, 0.6667, 0.4374], ["Ga", 0.3333, 1.0, 0.4374], ["Ga", 0.1667, 0.1667, 0.4374], ["Ga", 0.3333, 0.5, 0.4374], ["Ga", 0.5, 0.8333, 0.4374], ["Ga", 0.5, 0.3333, 0.4374], ["Ga", 0.6667, 0.6667, 0.4374], ["Ga", 0.8333, 1.0, 0.4374], ["Ga", 0.6667, 0.1667, 0.4374], ["Ga", 0.8333, 0.5, 0.4374], ["Ga", 0.0, 0.8333, 0.4374], ["Ga", 1.0, 0.3333, 0.4374], ["N", 0.0, 0.5, 0.4235], ["N", 0.1667, 0.8333, 0.4235], ["N", 0.0, 0.0, 0.4235], ["N", 0.1667, 0.3333, 0.4235], ["N", 0.3333, 0.6667, 0.4235], ["N", 0.3333, 0.1667, 0.4235], ["N", 0.5, 0.5, 0.4235], ["N", 0.6667, 0.8333, 0.4235], ["N", 0.5, 0.0, 0.4235], ["N", 0.6667, 0.3333, 0.4235], ["N", 0.8333, 0.6667, 0.4235], ["N", 0.8333, 0.1667, 0.4235], ["Ga", 0.0, 0.5, 0.3813], ["Ga", 0.1667, 0.8333, 0.3813], ["Ga", 0.0, 0.0, 0.3813], ["Ga", 0.1667, 0.3333, 0.3813], ["Ga", 0.3333, 0.6667, 0.3813], ["Ga", 0.3333, 0.1667, 0.3813], ["Ga", 0.5, 0.5, 0.3813], ["Ga", 0.6667, 0.8333, 0.3813], ["Ga", 0.5, 0.0, 0.3813], ["Ga", 0.6667, 0.3333, 0.3813], ["Ga", 0.8333, 0.6667, 0.3813], ["Ga", 0.8333, 0.1667, 0.3813], ["N", 0.1667, 0.6667, 0.3675], ["N", 0.3333, 1.0, 0.3675], ["N", 0.1667, 0.1667, 0.3675], ["N", 0.3333, 0.5, 0.3675], ["N", 0.5, 0.8333, 0.3675], ["N", 0.5, 0.3333, 0.3675], ["N", 0.6667, 0.6667, 0.3675], ["N", 0.8333, 1.0, 0.3675], ["N", 0.6667, 0.1667, 0.3675], ["N", 0.8333, 0.5, 0.3675], ["N", 0.0, 0.8333, 0.3675], ["N", 1.0, 0.3333, 0.3675], ["H", 0.3333, 1.0, 0.3455], ["H", 0.1667, 0.1667, 0.3455], ["H", 0.3333, 0.5, 0.3455], ["H", 0.5, 0.8333, 0.3455], ["H", 0.6667, 0.6667, 0.3455], ["H", 0.6667, 0.1667, 0.3455], ["H", 0.8333, 0.5, 0.3455], ["H", 0.0, 0.8333, 0.3455], ["H", 1.0, 0.3333, 0.3455], ["Ga", 0.0022, 0.5036, 0.0037], ["Ga", 0.1744, 0.8438, 0.9986], ["Ga", 0.0075, 0.0087, 0.9992], ["Ga", 0.1741, 0.334, 0.0033], ["Ga", 0.3316, 0.664, 0.9989], ["Ga", 0.3452, 0.1691, 0.9996], ["Ga", 0.5066, 0.5068, 0.0012], ["Ga", 0.6735, 0.834, 0.0008], ["Ga", 0.5028, 0.9924, 0.9984], ["Ga", 0.6748, 0.3367, 0.0019], ["Ga", 0.8442, 0.6718, 0.9993], ["Ga", 0.8358, 0.1692, 0.9987], ["N", 0.169, 0.675, 0.0138], ["N", 0.3407, 0.0005, 0.0136], ["N", 0.176, 0.1676, 0.0138], ["N", 0.3381, 0.5031, 0.015], ["N", 0.5028, 0.8264, 0.014], ["N", 0.5072, 0.3381, 0.0141], ["N", 0.6781, 0.6706, 0.0145], ["N", 0.8384, 0.0047, 0.013], ["N", 0.6666, 0.1641, 0.013], ["N", 0.8374, 0.5049, 0.0151], ["N", 0.0084, 0.8424, 0.013], ["N", 0.0026, 0.3339, 0.0146], ["Ga", 0.1681, 0.6691, 0.056], ["Ga", 0.3343, 0.9996, 0.0557], ["Ga", 0.1679, 0.166, 0.0561], ["Ga", 0.3345, 0.5013, 0.0566], ["Ga", 0.5002, 0.8322, 0.0558], ["Ga", 0.5005, 0.3339, 0.0561], ["Ga", 0.6685, 0.6673, 0.0562], ["Ga", 0.8341, 0.0008, 0.0556], ["Ga", 0.6661, 0.1653, 0.0556], ["Ga", 0.8335, 0.5013, 0.0569], ["Ga", 0.0015, 0.8345, 0.0555], ["Ga", 0.9995, 0.3325, 0.0565], ["N", 0.0, 0.5, 0.0699], ["N", 0.1667, 0.8333, 0.0699], ["N", 0.0, 0.0, 0.0699], ["N", 0.1667, 0.3333, 0.0699], ["N", 0.3333, 0.6667, 0.0699], ["N", 0.3333, 0.1667, 0.0699], ["N", 0.5, 0.5, 0.0699], ["N", 0.6667, 0.8333, 0.0699], ["N", 0.5, 0.0, 0.0699], ["N", 0.6667, 0.3333, 0.0699], ["N", 0.8333, 0.6667, 0.0699], ["N", 0.8333, 0.1667, 0.0699], ["Ga", 0.0, 0.5, 0.1121], ["Ga", 0.1667, 0.8333, 0.1121], ["Ga", 0.0, 0.0, 0.1121], ["Ga", 0.1667, 0.3333, 0.1121], ["Ga", 0.3333, 0.6667, 0.1121], ["Ga", 0.3333, 0.1667, 0.1121], ["Ga", 0.5, 0.5, 0.1121], ["Ga", 0.6667, 0.8333, 0.1121], ["Ga", 0.5, 0.0, 0.1121], ["Ga", 0.6667, 0.3333, 0.1121], ["Ga", 0.8333, 0.6667, 0.1121], ["Ga", 0.8333, 0.1667, 0.1121], ["N", 0.1667, 0.6667, 0.1259], ["N", 0.3333, 1.0, 0.1259], ["N", 0.1667, 0.1667, 0.1259], ["N", 0.3333, 0.5, 0.1259], ["N", 0.5, 0.8333, 0.1259], ["N", 0.5, 0.3333, 0.1259], ["N", 0.6667, 0.6667, 0.1259], ["N", 0.8333, 1.0, 0.1259], ["N", 0.6667, 0.1667, 0.1259], ["N", 0.8333, 0.5, 0.1259], ["N", 0.0, 0.8333, 0.1259], ["N", 1.0, 0.3333, 0.1259], ["Ga", 0.1667, 0.6667, 0.1681], ["Ga", 0.3333, 1.0, 0.1681], ["Ga", 0.1667, 0.1667, 0.1681], ["Ga", 0.3333, 0.5, 0.1681], ["Ga", 0.5, 0.8333, 0.1681], ["Ga", 0.5, 0.3333, 0.1681], ["Ga", 0.6667, 0.6667, 0.1681], ["Ga", 0.8333, 1.0, 0.1681], ["Ga", 0.6667, 0.1667, 0.1681], ["Ga", 0.8333, 0.5, 0.1681], ["Ga", 0.0, 0.8333, 0.1681], ["Ga", 1.0, 0.3333, 0.1681], ["N", 0.0, 0.5, 0.182], ["N", 0.1667, 0.8333, 0.182], ["N", 0.0, 0.0, 0.182], ["N", 0.1667, 0.3333, 0.182], ["N", 0.3333, 0.6667, 0.182], ["N", 0.3333, 0.1667, 0.182], ["N", 0.5, 0.5, 0.182], ["N", 0.6667, 0.8333, 0.182], ["N", 0.5, 0.0, 0.182], ["N", 0.6667, 0.3333, 0.182], ["N", 0.8333, 0.6667, 0.182], ["N", 0.8333, 0.1667, 0.182], ["Ga", 0.0, 0.5, 0.2242], ["Ga", 0.1667, 0.8333, 0.2242], ["Ga", 0.0, 0.0, 0.2242], ["Ga", 0.1667, 0.3333, 0.2242], ["Ga", 0.3333, 0.6667, 0.2242], ["Ga", 0.3333, 0.1667, 0.2242], ["Ga", 0.5, 0.5, 0.2242], ["Ga", 0.6667, 0.8333, 0.2242], ["Ga", 0.5, 0.0, 0.2242], ["Ga", 0.6667, 0.3333, 0.2242], ["Ga", 0.8333, 0.6667, 0.2242], ["Ga", 0.8333, 0.1667, 0.2242], ["N", 0.1667, 0.6667, 0.238], ["N", 0.3333, 1.0, 0.238], ["N", 0.1667, 0.1667, 0.238], ["N", 0.3333, 0.5, 0.238], ["N", 0.5, 0.8333, 0.238], ["N", 0.5, 0.3333, 0.238], ["N", 0.6667, 0.6667, 0.238], ["N", 0.8333, 1.0, 0.238], ["N", 0.6667, 0.1667, 0.238], ["N", 0.8333, 0.5, 0.238], ["N", 0.0, 0.8333, 0.238], ["N", 1.0, 0.3333, 0.238], ["H", 0.3333, 1.0, 0.26], ["H", 0.1667, 0.1667, 0.26], ["H", 0.3333, 0.5, 0.26], ["H", 0.5, 0.8333, 0.26], ["H", 0.6667, 0.6667, 0.26], ["H", 0.6667, 0.1667, 0.26], ["H", 0.8333, 0.5, 0.26], ["H", 0.0, 0.8333, 0.26], ["H", 1.0, 0.3333, 0.26], ["N", 0.1698, 0.8729, 0.6433], ["Si", 0.3881, 0.9887, 0.715], ["O", 0.9051, 0.7024, 0.9604], ["O", 0.1962, 0.8803, 0.9545], ["O", 0.2741, 0.5759, 0.8466], ["O", 0.7735, 0.8, 0.7925], ["O", 0.2268, 0.8112, 0.8349], ["O", 0.6805, 0.3303, 0.6475], ["O", 0.273, 0.4977, 0.7494], ["O", 0.4719, 0.3669, 0.7921], ["O", 0.033, 0.2478, 0.7536], ["N", 0.7952, 0.7904, 0.8599], ["O", 0.7627, 0.0737, 0.7616], ["Hf", 0.8898, 0.8611, 0.9332], ["O", 0.625, 0.2447, 0.9118], ["Si", 0.5041, 0.112, 0.8916], ["O", 0.8884, 0.1107, 0.7089], ["O", 0.5392, 0.131, 0.7165], ["Hf", 0.2609, 0.1613, 0.7089], ["O", 0.0829, 0.0472, 0.69], ["O", 0.1604, 0.3388, 0.9634], ["Si", 0.5876, 0.6682, 0.9425], ["O", 0.222, 0.6381, 0.7966], ["O", 0.6998, 0.8104, 0.9608], ["Hf", 0.9837, 0.1578, 0.6708], ["Si", 0.6194, 0.0276, 0.7793], ["Hf", 0.3353, 0.4498, 0.6703], ["O", 0.3327, 0.1081, 0.8065], ["O", 0.8464, 0.7071, 0.6438], ["N", 0.3771, 0.9879, 0.9121], ["O", 0.489, 0.8817, 0.7687], ["Hf", 0.8238, 0.3183, 0.9333], ["Hf", 0.1702, 0.9472, 0.8226], ["O", 0.1676, 0.3139, 0.6471], ["Hf", 0.5624, 0.3635, 0.8301], ["O", 0.7096, 0.3707, 0.9616], ["O", 0.2709, 0.2491, 0.7483], ["Si", 0.6066, 0.749, 0.7162], ["O", 0.8537, 0.0336, 0.8456], ["Hf", 0.0159, 0.8665, 0.6656], ["N", 0.0343, 0.5443, 0.8478], ["Si", 0.4184, 0.5752, 0.8366], ["O", 0.9615, 0.482, 0.6463], ["Hf", 0.7449, 0.1403, 0.8493], ["O", 0.449, 0.1873, 0.8672], ["O", 0.7218, 0.5457, 0.6974], ["Si", 0.9042, 0.8361, 0.7704], ["Hf", 0.3318, 0.2811, 0.8811], ["N", 0.3843, 0.1706, 0.9599], ["Si", 0.829, 0.3403, 0.6593], ["O", 0.8803, 0.2947, 0.8773], ["Hf", 0.0343, 0.6796, 0.9306], ["O", 0.4238, 0.3248, 0.6906], ["O", 0.7066, 0.6751, 0.9191], ["Hf", 0.111, 0.458, 0.883], ["O", 0.2278, 0.1257, 0.9159], ["O", 0.5884, 0.3799, 0.7447], ["O", 0.589, 0.0457, 0.8749], ["O", 0.6867, 0.4888, 0.865], ["Hf", 0.6631, 0.6597, 0.6619], ["O", 0.9977, 0.4893, 0.9627], ["O", 0.5771, 0.1478, 0.78], ["O", 0.965, 0.0031, 0.6435], ["Si", 0.1837, 0.6485, 0.8298], ["Hf", 0.535, 0.3529, 0.9426], ["O", 0.532, 0.712, 0.8566], ["Hf", 0.3857, 0.674, 0.7723], ["N", 0.8285, 0.6808, 0.7519], ["O", 0.4846, 0.925, 0.9616], ["O", 0.4971, 0.4921, 0.6436], ["N", 0.1687, 0.3086, 0.8848], ["O", 0.8237, 0.1798, 0.9592], ["Hf", 0.8478, 0.456, 0.8647], ["N", 0.4379, 0.4428, 0.8497], ["O", 0.3307, 0.6234, 0.6506], ["Si", 0.1895, 0.3378, 0.7409], ["O", 0.0053, 0.809, 0.909], ["Hf", 0.0734, 0.1911, 0.9228], ["O", 0.7596, 0.7759, 0.7035], ["N", 0.4574, 0.9633, 0.6464], ["N", 0.8507, 0.2017, 0.6489], ["O", 0.3136, 0.0262, 0.6875], ["Si", 0.8981, 0.0983, 0.7431], ["Hf", 0.4743, 0.8182, 0.6707], ["Si", 0.1353, 0.4672, 0.9514], ["O", 0.3578, 0.1543, 0.6409], ["O", 0.4979, 0.7094, 0.9205], ["O", 0.6543, 0.0008, 0.8136], ["Hf", 0.6222, 0.3341, 0.703], ["O", 0.0783, 0.003, 0.8533], ["Hf", 0.6917, 0.8325, 0.8269], ["O", 0.04, 0.8744, 0.7903], ["Si", 0.9238, 0.9595, 0.8675], ["O", 0.9325, 0.9734, 0.7516], ["N", 0.9246, 0.014, 0.9022], ["Si", 0.3312, 0.0046, 0.6524], ["Si", 0.2917, 0.037, 0.9358], ["O", 0.5648, 0.6811, 0.7479], ["O", 0.6016, 0.8826, 0.7067], ["O", 0.1867, 0.6533, 0.9073], ["Hf", 0.6275, 0.6188, 0.8789], ["O", 0.4949, 0.6233, 0.6935], ["N", 0.0372, 0.3691, 0.9228], ["Si", 0.835, 0.682, 0.716], ["O", 0.9856, 0.7554, 0.7014], ["O", 0.011, 0.0268, 0.9586], ["Hf", 0.6305, 0.558, 0.7748], ["O", 0.8893, 0.5084, 0.9081], ["O", 0.4825, 0.4157, 0.9061], ["Hf", 0.4356, 0.1983, 0.7685], ["O", 0.7118, 0.2948, 0.8366], ["N", 0.2724, 0.6276, 0.9596], ["O", 0.7117, 0.5285, 0.8098], ["N", 0.6334, 0.8102, 0.6473], ["N", 0.5227, 0.5179, 0.9609], ["O", 0.8028, 0.3443, 0.6938], ["N", 0.4932, 0.6394, 0.8039], ["Hf", 0.379, 0.796, 0.9311], ["O", 0.1864, 0.3223, 0.7043], ["O", 0.3563, 0.8369, 0.707], ["O", 0.305, 0.0354, 0.7393]]}, "structure_after_r2scan": {"lattice_angstrom": [[9.567, 5.524, 0.0], [-9.567, 5.524, 0.0], [0.0, 0.0, 46.338]], "sites_fractional": [["Ga", 0.9954, 0.4971, 0.6072], ["Ga", 0.1649, 0.8338, 0.604], ["Ga", 0.9923, 0.9996, 0.6035], ["Ga", 0.1615, 0.3282, 0.6055], ["Ga", 0.3295, 0.6598, 0.6084], ["Ga", 0.3324, 0.1635, 0.6025], ["Ga", 0.4974, 0.4965, 0.6026], ["Ga", 0.662, 0.8334, 0.6074], ["Ga", 0.4967, 0.9944, 0.6061], ["Ga", 0.6619, 0.3297, 0.6071], ["Ga", 0.8352, 0.668, 0.6032], ["Ga", 0.8305, 0.1677, 0.6083], ["N", 0.1645, 0.6628, 0.5935], ["N", 0.3333, 0.997, 0.5895], ["N", 0.1637, 0.1645, 0.5914], ["N", 0.3287, 0.4957, 0.5922], ["N", 0.4933, 0.8256, 0.5922], ["N", 0.5003, 0.3325, 0.5909], ["N", 0.6654, 0.6663, 0.5918], ["N", 0.8255, 0.0003, 0.5918], ["N", 0.6633, 0.1642, 0.5926], ["N", 0.8296, 0.4982, 0.5919], ["N", 0.9978, 0.835, 0.5903], ["N", 0.9989, 0.3328, 0.592], ["Ga", 0.1667, 0.6655, 0.5505], ["Ga", 0.3341, 0.9993, 0.5487], ["Ga", 0.1662, 0.1667, 0.5492], ["Ga", 0.3319, 0.4999, 0.5496], ["Ga", 0.4988, 0.8323, 0.5502], ["Ga", 0.5013, 0.3332, 0.549], ["Ga", 0.667, 0.6678, 0.5495], ["Ga", 0.8312, 0.0005, 0.5498], ["Ga", 0.6664, 0.1661, 0.5504], ["Ga", 0.8328, 0.4992, 0.5498], ["Ga", 0.0002, 0.8339, 0.5487], ["Ga", 0.9993, 0.333, 0.5501], ["N", 0.0, 0.5, 0.5356], ["N", 0.1667, 0.8333, 0.5356], ["N", 0.0, 0.0, 0.5356], ["N", 0.1667, 0.3333, 0.5356], ["N", 0.3333, 0.6667, 0.5356], ["N", 0.3333, 0.1667, 0.5356], ["N", 0.5, 0.5, 0.5356], ["N", 0.6667, 0.8333, 0.5356], ["N", 0.5, 0.0, 0.5356], ["N", 0.6667, 0.3333, 0.5356], ["N", 0.8333, 0.6667, 0.5356], ["N", 0.8333, 0.1667, 0.5356], ["Ga", 0.0, 0.5, 0.4934], ["Ga", 0.1667, 0.8333, 0.4934], ["Ga", 0.0, 0.0, 0.4934], ["Ga", 0.1667, 0.3333, 0.4934], ["Ga", 0.3333, 0.6667, 0.4934], ["Ga", 0.3333, 0.1667, 0.4934], ["Ga", 0.5, 0.5, 0.4934], ["Ga", 0.6667, 0.8333, 0.4934], ["Ga", 0.5, 0.0, 0.4934], ["Ga", 0.6667, 0.3333, 0.4934], ["Ga", 0.8333, 0.6667, 0.4934], ["Ga", 0.8333, 0.1667, 0.4934], ["N", 0.1667, 0.6667, 0.4796], ["N", 0.3333, 1.0, 0.4796], ["N", 0.1667, 0.1667, 0.4796], ["N", 0.3333, 0.5, 0.4796], ["N", 0.5, 0.8333, 0.4796], ["N", 0.5, 0.3333, 0.4796], ["N", 0.6667, 0.6667, 0.4796], ["N", 0.8333, 1.0, 0.4796], ["N", 0.6667, 0.1667, 0.4796], ["N", 0.8333, 0.5, 0.4796], ["N", 0.0, 0.8333, 0.4796], ["N", 1.0, 0.3333, 0.4796], ["Ga", 0.1667, 0.6667, 0.4374], ["Ga", 0.3333, 1.0, 0.4374], ["Ga", 0.1667, 0.1667, 0.4374], ["Ga", 0.3333, 0.5, 0.4374], ["Ga", 0.5, 0.8333, 0.4374], ["Ga", 0.5, 0.3333, 0.4374], ["Ga", 0.6667, 0.6667, 0.4374], ["Ga", 0.8333, 1.0, 0.4374], ["Ga", 0.6667, 0.1667, 0.4374], ["Ga", 0.8333, 0.5, 0.4374], ["Ga", 0.0, 0.8333, 0.4374], ["Ga", 1.0, 0.3333, 0.4374], ["N", 0.0, 0.5, 0.4235], ["N", 0.1667, 0.8333, 0.4235], ["N", 0.0, 0.0, 0.4235], ["N", 0.1667, 0.3333, 0.4235], ["N", 0.3333, 0.6667, 0.4235], ["N", 0.3333, 0.1667, 0.4235], ["N", 0.5, 0.5, 0.4235], ["N", 0.6667, 0.8333, 0.4235], ["N", 0.5, 0.0, 0.4235], ["N", 0.6667, 0.3333, 0.4235], ["N", 0.8333, 0.6667, 0.4235], ["N", 0.8333, 0.1667, 0.4235], ["Ga", 0.0, 0.5, 0.3813], ["Ga", 0.1667, 0.8333, 0.3813], ["Ga", 0.0, 0.0, 0.3813], ["Ga", 0.1667, 0.3333, 0.3813], ["Ga", 0.3333, 0.6667, 0.3813], ["Ga", 0.3333, 0.1667, 0.3813], ["Ga", 0.5, 0.5, 0.3813], ["Ga", 0.6667, 0.8333, 0.3813], ["Ga", 0.5, 0.0, 0.3813], ["Ga", 0.6667, 0.3333, 0.3813], ["Ga", 0.8333, 0.6667, 0.3813], ["Ga", 0.8333, 0.1667, 0.3813], ["N", 0.1667, 0.6667, 0.3675], ["N", 0.3333, 1.0, 0.3675], ["N", 0.1667, 0.1667, 0.3675], ["N", 0.3333, 0.5, 0.3675], ["N", 0.5, 0.8333, 0.3675], ["N", 0.5, 0.3333, 0.3675], ["N", 0.6667, 0.6667, 0.3675], ["N", 0.8333, 1.0, 0.3675], ["N", 0.6667, 0.1667, 0.3675], ["N", 0.8333, 0.5, 0.3675], ["N", 0.0, 0.8333, 0.3675], ["N", 1.0, 0.3333, 0.3675], ["H", 0.3333, 1.0, 0.3455], ["H", 0.1667, 0.1667, 0.3455], ["H", 0.3333, 0.5, 0.3455], ["H", 0.5, 0.8333, 0.3455], ["H", 0.6667, 0.6667, 0.3455], ["H", 0.6667, 0.1667, 0.3455], ["H", 0.8333, 0.5, 0.3455], ["H", 0.0, 0.8333, 0.3455], ["H", 1.0, 0.3333, 0.3455], ["Ga", 0.0002, 0.5038, 0.0034], ["Ga", 0.1722, 0.8438, 0.9983], ["Ga", 0.0047, 0.0081, 0.9992], ["Ga", 0.1714, 0.3341, 0.0029], ["Ga", 0.3289, 0.6636, 0.9987], ["Ga", 0.3428, 0.1683, 0.9994], ["Ga", 0.5047, 0.5064, 0.0011], ["Ga", 0.6709, 0.8332, 0.0009], ["Ga", 0.5, 0.9918, 0.9982], ["Ga", 0.6729, 0.3365, 0.0015], ["Ga", 0.842, 0.6718, 0.9993], ["Ga", 0.8335, 0.1689, 0.9982], ["N", 0.1669, 0.6749, 0.0138], ["N", 0.3386, 0.0002, 0.0136], ["N", 0.1737, 0.1679, 0.0136], ["N", 0.3358, 0.5025, 0.0149], ["N", 0.5008, 0.8262, 0.0138], ["N", 0.5055, 0.3376, 0.0139], ["N", 0.6763, 0.6704, 0.0145], ["N", 0.8359, 0.0044, 0.0129], ["N", 0.6648, 0.1639, 0.0127], ["N", 0.8355, 0.5045, 0.0149], ["N", 0.0065, 0.8422, 0.0131], ["N", 0.0003, 0.334, 0.0144], ["Ga", 0.1677, 0.6691, 0.0559], ["Ga", 0.334, 0.9995, 0.0556], ["Ga", 0.1677, 0.1662, 0.056], ["Ga", 0.3341, 0.5013, 0.0564], ["Ga", 0.4998, 0.832, 0.0557], ["Ga", 0.5004, 0.3338, 0.056], ["Ga", 0.6684, 0.6672, 0.0562], ["Ga", 0.8337, 0.0008, 0.0555], ["Ga", 0.6659, 0.1654, 0.0554], ["Ga", 0.8332, 0.5012, 0.0567], ["Ga", 0.0013, 0.8346, 0.0554], ["Ga", 0.9992, 0.3326, 0.0564], ["N", 0.0, 0.5, 0.0699], ["N", 0.1667, 0.8333, 0.0699], ["N", 0.0, 0.0, 0.0699], ["N", 0.1667, 0.3333, 0.0699], ["N", 0.3333, 0.6667, 0.0699], ["N", 0.3333, 0.1667, 0.0699], ["N", 0.5, 0.5, 0.0699], ["N", 0.6667, 0.8333, 0.0699], ["N", 0.5, 0.0, 0.0699], ["N", 0.6667, 0.3333, 0.0699], ["N", 0.8333, 0.6667, 0.0699], ["N", 0.8333, 0.1667, 0.0699], ["Ga", 0.0, 0.5, 0.1121], ["Ga", 0.1667, 0.8333, 0.1121], ["Ga", 0.0, 0.0, 0.1121], ["Ga", 0.1667, 0.3333, 0.1121], ["Ga", 0.3333, 0.6667, 0.1121], ["Ga", 0.3333, 0.1667, 0.1121], ["Ga", 0.5, 0.5, 0.1121], ["Ga", 0.6667, 0.8333, 0.1121], ["Ga", 0.5, 0.0, 0.1121], ["Ga", 0.6667, 0.3333, 0.1121], ["Ga", 0.8333, 0.6667, 0.1121], ["Ga", 0.8333, 0.1667, 0.1121], ["N", 0.1667, 0.6667, 0.1259], ["N", 0.3333, 1.0, 0.1259], ["N", 0.1667, 0.1667, 0.1259], ["N", 0.3333, 0.5, 0.1259], ["N", 0.5, 0.8333, 0.1259], ["N", 0.5, 0.3333, 0.1259], ["N", 0.6667, 0.6667, 0.1259], ["N", 0.8333, 1.0, 0.1259], ["N", 0.6667, 0.1667, 0.1259], ["N", 0.8333, 0.5, 0.1259], ["N", 0.0, 0.8333, 0.1259], ["N", 1.0, 0.3333, 0.1259], ["Ga", 0.1667, 0.6667, 0.1681], ["Ga", 0.3333, 1.0, 0.1681], ["Ga", 0.1667, 0.1667, 0.1681], ["Ga", 0.3333, 0.5, 0.1681], ["Ga", 0.5, 0.8333, 0.1681], ["Ga", 0.5, 0.3333, 0.1681], ["Ga", 0.6667, 0.6667, 0.1681], ["Ga", 0.8333, 1.0, 0.1681], ["Ga", 0.6667, 0.1667, 0.1681], ["Ga", 0.8333, 0.5, 0.1681], ["Ga", 0.0, 0.8333, 0.1681], ["Ga", 1.0, 0.3333, 0.1681], ["N", 0.0, 0.5, 0.182], ["N", 0.1667, 0.8333, 0.182], ["N", 0.0, 0.0, 0.182], ["N", 0.1667, 0.3333, 0.182], ["N", 0.3333, 0.6667, 0.182], ["N", 0.3333, 0.1667, 0.182], ["N", 0.5, 0.5, 0.182], ["N", 0.6667, 0.8333, 0.182], ["N", 0.5, 0.0, 0.182], ["N", 0.6667, 0.3333, 0.182], ["N", 0.8333, 0.6667, 0.182], ["N", 0.8333, 0.1667, 0.182], ["Ga", 0.0, 0.5, 0.2242], ["Ga", 0.1667, 0.8333, 0.2242], ["Ga", 0.0, 0.0, 0.2242], ["Ga", 0.1667, 0.3333, 0.2242], ["Ga", 0.3333, 0.6667, 0.2242], ["Ga", 0.3333, 0.1667, 0.2242], ["Ga", 0.5, 0.5, 0.2242], ["Ga", 0.6667, 0.8333, 0.2242], ["Ga", 0.5, 0.0, 0.2242], ["Ga", 0.6667, 0.3333, 0.2242], ["Ga", 0.8333, 0.6667, 0.2242], ["Ga", 0.8333, 0.1667, 0.2242], ["N", 0.1667, 0.6667, 0.238], ["N", 0.3333, 1.0, 0.238], ["N", 0.1667, 0.1667, 0.238], ["N", 0.3333, 0.5, 0.238], ["N", 0.5, 0.8333, 0.238], ["N", 0.5, 0.3333, 0.238], ["N", 0.6667, 0.6667, 0.238], ["N", 0.8333, 1.0, 0.238], ["N", 0.6667, 0.1667, 0.238], ["N", 0.8333, 0.5, 0.238], ["N", 0.0, 0.8333, 0.238], ["N", 1.0, 0.3333, 0.238], ["H", 0.3333, 1.0, 0.26], ["H", 0.1667, 0.1667, 0.26], ["H", 0.3333, 0.5, 0.26], ["H", 0.5, 0.8333, 0.26], ["H", 0.6667, 0.6667, 0.26], ["H", 0.6667, 0.1667, 0.26], ["H", 0.8333, 0.5, 0.26], ["H", 0.0, 0.8333, 0.26], ["H", 1.0, 0.3333, 0.26], ["N", 0.1695, 0.8726, 0.6434], ["Si", 0.388, 0.9884, 0.7148], ["O", 0.8977, 0.7005, 0.9604], ["O", 0.1887, 0.8802, 0.9547], ["O", 0.2662, 0.5765, 0.8464], ["O", 0.7659, 0.7952, 0.7931], ["O", 0.2158, 0.8088, 0.8346], ["O", 0.6822, 0.3319, 0.6471], ["O", 0.2697, 0.4961, 0.7493], ["O", 0.4669, 0.3702, 0.792], ["O", 0.0296, 0.2477, 0.7535], ["N", 0.7861, 0.7885, 0.86], ["O", 0.7576, 0.0774, 0.7609], ["Hf", 0.8818, 0.8601, 0.9332], ["O", 0.6142, 0.2433, 0.9114], ["Si", 0.4938, 0.11, 0.8914], ["O", 0.8874, 0.1116, 0.7087], ["O", 0.5395, 0.1295, 0.7148], ["Hf", 0.261, 0.1612, 0.7086], ["O", 0.0823, 0.0473, 0.6903], ["O", 0.1534, 0.3395, 0.9631], ["Si", 0.581, 0.6666, 0.9424], ["O", 0.2165, 0.638, 0.7962], ["O", 0.692, 0.8089, 0.9608], ["Hf", 0.9849, 0.1593, 0.6709], ["Si", 0.6146, 0.0287, 0.779], ["Hf", 0.3363, 0.4508, 0.6704], ["O", 0.3294, 0.1127, 0.8073], ["O", 0.8471, 0.7081, 0.6438], ["N", 0.3667, 0.9855, 0.9118], ["O", 0.4845, 0.8824, 0.7684], ["Hf", 0.8164, 0.3165, 0.9325], ["Hf", 0.1654, 0.9502, 0.8231], ["O", 0.1695, 0.3151, 0.6469], ["Hf", 0.5514, 0.3596, 0.8301], ["O", 0.7028, 0.3679, 0.9612], ["O", 0.2668, 0.247, 0.7482], ["Si", 0.6046, 0.7493, 0.7166], ["O", 0.8437, 0.0312, 0.8464], ["Hf", 0.0168, 0.8675, 0.6658], ["N", 0.0249, 0.5397, 0.847], ["Si", 0.4096, 0.5741, 0.8363], ["O", 0.9631, 0.4818, 0.6461], ["Hf", 0.7363, 0.1391, 0.8494], ["O", 0.4374, 0.1837, 0.8672], ["O", 0.7209, 0.5464, 0.6979], ["Si", 0.8984, 0.8365, 0.7711], ["Hf", 0.3202, 0.2791, 0.8807], ["N", 0.3799, 0.1698, 0.9597], ["Si", 0.8297, 0.3411, 0.6592], ["O", 0.8692, 0.2934, 0.8778], ["Hf", 0.0256, 0.6783, 0.9301], ["O", 0.4244, 0.3252, 0.6906], ["O", 0.6994, 0.6734, 0.919], ["Hf", 0.1019, 0.4577, 0.8826], ["O", 0.2202, 0.126, 0.9161], ["O", 0.5846, 0.3768, 0.7448], ["O", 0.5798, 0.044, 0.8749], ["O", 0.6753, 0.4847, 0.8654], ["Hf", 0.665, 0.6588, 0.6625], ["O", 0.9922, 0.4905, 0.9623], ["O", 0.5705, 0.1477, 0.7798], ["O", 0.9674, 0.0047, 0.6434], ["Si", 0.1745, 0.6463, 0.8293], ["Hf", 0.5282, 0.3511, 0.9419], ["O", 0.5235, 0.7093, 0.8564], ["Hf", 0.3802, 0.6742, 0.772], ["N", 0.8266, 0.682, 0.7525], ["O", 0.4769, 0.9229, 0.9615], ["O", 0.498, 0.4932, 0.6437], ["N", 0.1579, 0.3068, 0.8848], ["O", 0.8205, 0.1805, 0.9586], ["Hf", 0.8375, 0.4544, 0.864], ["N", 0.4268, 0.4399, 0.8494], ["O", 0.3323, 0.6245, 0.6502], ["Si", 0.186, 0.3362, 0.7407], ["O", 0.9971, 0.8085, 0.9088], ["Hf", 0.0639, 0.1907, 0.9232], ["O", 0.7578, 0.7759, 0.7039], ["N", 0.4576, 0.9639, 0.6465], ["N", 0.8516, 0.2022, 0.6488], ["O", 0.3107, 0.0244, 0.6875], ["Si", 0.8933, 0.0991, 0.743], ["Hf", 0.4748, 0.8187, 0.6706], ["Si", 0.129, 0.4684, 0.951], ["O", 0.3568, 0.1541, 0.641], ["O", 0.4914, 0.7075, 0.9203], ["O", 0.651, 0.0028, 0.8131], ["Hf", 0.6229, 0.334, 0.7034], ["O", 0.0704, 0.0031, 0.8535], ["Hf", 0.6835, 0.8317, 0.8271], ["O", 0.0357, 0.8792, 0.7909], ["Si", 0.9149, 0.9575, 0.8678], ["O", 0.9227, 0.972, 0.7523], ["N", 0.9158, 0.0126, 0.9026], ["Si", 0.3311, 0.0047, 0.6524], ["Si", 0.2837, 0.0361, 0.9358], ["O", 0.5617, 0.6819, 0.7481], ["O", 0.6004, 0.8828, 0.7068], ["O", 0.18, 0.6538, 0.9075], ["Hf", 0.6173, 0.6156, 0.879], ["O", 0.4941, 0.6233, 0.6937], ["N", 0.0309, 0.3707, 0.9225], ["Si", 0.8341, 0.6829, 0.7166], ["O", 0.9839, 0.7559, 0.7016], ["O", 0.0036, 0.025, 0.9588], ["Hf", 0.6277, 0.5601, 0.7757], ["O", 0.882, 0.5077, 0.9076], ["O", 0.4712, 0.4129, 0.906], ["Hf", 0.4296, 0.2002, 0.7687], ["O", 0.7015, 0.2915, 0.8366], ["N", 0.2677, 0.6274, 0.9595], ["O", 0.7056, 0.5263, 0.8107], ["N", 0.6344, 0.8087, 0.6476], ["N", 0.5184, 0.5161, 0.9609], ["O", 0.8044, 0.3473, 0.6937], ["N", 0.4865, 0.6391, 0.8037], ["Hf", 0.3728, 0.7952, 0.9307], ["O", 0.1848, 0.3215, 0.7041], ["O", 0.3543, 0.8358, 0.7068], ["O", 0.3068, 0.0368, 0.7391]]}, "definitions": "The barrier for holes is the channel's valence edge less the insulator's, and that for electrons is the insulator's conduction edge less the channel's. By our own rule, the glass's valence edge passes over one filled level for every 20 anions, which in oxides usually puts it 0.2 to 0.7 eV under the highest, and with nitrogen can put it further. Its conduction edge passes over up to as many empty levels that are spread over fewer than ten atoms.", "run_times": ["r²SCAN and HSE06 on the channel's crystal (4 atoms): 11 s on 16 vCPUs (Intel Xeon).", "melt, quench and vibrations of the glass with PET-MAD, 6 runs (107 atoms): 1,753 to 2,466 s each on 4 vCPUs (AMD EPYC).", "r²SCAN relaxation of the glass in the DFT code, 6 runs (107 atoms): 233 to 1,098 s each on 16 vCPUs (Intel Xeon).", "levels of the glass in the DFT code, once with HSE06 and twice with dielectric-dependent PBE0, 6 runs (107 atoms): 593 to 858 s each on 16 vCPUs (Intel Xeon).", "melt and quench of the insulator on the channel with PET-MAD, 10 runs (289 atoms): 1,065 to 2,572 s each on 16 vCPUs (AMD EPYC).", "r²SCAN relaxation of the stack in the DFT code, 10 runs (379 atoms): 471 to 1,973 s each on 16 vCPUs (AMD EPYC, Intel Xeon)."]}